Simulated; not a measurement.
{"formula": "LiTbGe", "space_group": "P-62m", "property": "electric field gradients and quadrupole couplings", "method": {"name": "r²SCAN", "program": "our DFT code", "known_error": "In our tests on 74 crystals, 83 quadrupole couplings of various elements lay typically 10% from the measured ones, and within 25% four times in five, though small ones can be far off."}, "notes": ["The gradients are for atoms at rest. Vzz is the tensor's principal value of largest size. A coupling is the size of eQVzz/h, for the isotope's tabulated quadrupole moment Q (Stone, IAEA, INDC(NDS)-0833, 2021). A site's number counts its element's sites in the structure's order.", "In our tests on five metals of lanthanides with 4f in the core, each relaxed in both codes, our DFT code's and VASP's gradients at atoms other than the lanthanide and Pt differed by up to a quarter, and small ones and their asymmetries by more.", "Any hyperfine field from the 4f moments of Tb is left out.", "The remaining notes are on the crystal's structure and ground state.", "Tb is calculated as trivalent, with its 4f electrons held in the core, so their moment and levels are left out. Its PAW file is pslibrary's, regenerated with an added f projector that was set by agreement with VASP."], "caution": "Some of these results are doubtful; see the notes after them.", "structure": {"cell": {"a": 7.089, "c": 4.245}, "sites": [["Li", "3f", 0.2328, 0, 0], ["Tb", "3g", 0.5782, 0, 0.5], ["Ge", "1b", 0, 0, 0.5], ["Ge", "2c", "1/3", "2/3", 0]], "relaxed_in": "r²SCAN", "starting_structure": "a calculated one from the Materials Project"}, "values": {"sites": {"Li": {"Vzz_1e21_V_per_m2": 0.05, "asymmetry": 0.18, "Vzz_axis": "at right angles to c", "isotope": "7Li", "quadrupole_coupling_size_MHz": 0.044, "highest_NQR_line_MHz": 0.022}, "Tb": {"Vzz_1e21_V_per_m2": null}, "Ge1": {"Vzz_1e21_V_per_m2": -4.11, "asymmetry": 0.0, "isotope": "73Ge", "quadrupole_coupling_size_MHz": 19.5, "highest_NQR_line_MHz": 3.25}, "Ge2": {"Vzz_1e21_V_per_m2": -1.65, "asymmetry": 0.0, "isotope": "73Ge", "quadrupole_coupling_size_MHz": 7.8, "highest_NQR_line_MHz": 1.3}}}, "ground_state": {"method": "r²SCAN", "program": "our DFT code", "energy_above_hull_meV_per_atom": 0, "magnetic_order_without_4f_moments": "none"}, "notes_on_the_results": {"notes": ["In 10²¹ V/m², Vzz comes out as +14.9 (asymmetry 0.41) at Tb. That isn't given as a value, since the 4f electrons are frozen as a round shell, which leaves out their own gradient.", "At Ge1 and Ge2, a coarser mesh of k-points may change the gradient by up to a quarter, or by 0.04 × 10²¹ V/m² where it is small.", "The remaining notes are on the crystal's structure and ground state.", "The ground state's bands, in r²SCAN, touch or overlap only slightly, and that functional can close a real gap."]}, "run_times": {"this_property": ["Our DFT code, r²SCAN single point with electric field gradients (9 atoms, 2,736 k-points): 17 s on 16 vCPUs (AMD EPYC).", "Our DFT code, r²SCAN single point with electric field gradients (9 atoms, 1,215 k-points): 29 s on 4 vCPUs (AMD EPYC).", "Together these used 6.5 vCPU-minutes."]}}